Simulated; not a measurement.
{"formula": "CaCuScTe3", "space_group": "Pnma", "property": "relaxed structure and formation energy", "method": {"name": "r²SCAN+rVV10", "program": "dft"}, "notes": ["A learned potential took the relaxation's first steps, and DFT finished it. No distortion of lower symmetry was looked for, except any that an order of spins or orbitals brings, so the crystal may be unstable against one.", "The values with spin–orbit coupling rest on a further run, with no atom moved. All the others leave it out.", "The hull is built from a list of measured and predicted phases of these elements, in the same method. Most of those were relaxed by a learned potential and then loosely by DFT, which in a few left the potential's cell as it was.", "In our tests the cohesive energies of 22 transition metals missed by 0.4 eV per atom on average, and a compound carries its elements' errors in proportion.", "A label such as Te1 counts that element's sites, in the structure's order.", "The formation energy is relative to fcc Ca, fcc Cu, hcp Sc (ferromagnetic in r²SCAN+rVV10, unlike the real metal; the moments lower that metal by about 40 meV per Sc atom) and trigonal Te.", "Our list of phases has no other structure of this formula, so none was compared.", "r²SCAN+rVV10 puts Cu's and Ag's filled d levels too high, so such a compound's gap is typically 0.6 to 1.1 eV too narrow, and can close.", "With spin–orbit coupling a gap in r²SCAN+rVV10 is usually too narrow, so it needn't be nearer the real one than the gap without."], "caution": "Some of these results are doubtful; see the notes after them.", "structure": {"cell": {"a": 13.859, "b": 4.132, "c": 11.193}, "sites": [["Ca", "4c", 0.2145, 0.25, 0.0517], ["Cu", "4c", 0.4939, 0.25, 0.5789], ["Sc", "4c", 0.0086, 0.25, 0.329], ["Te", "4c", 0.1117, 0.25, 0.56], ["Te", "4c", 0.3595, 0.25, 0.7486], ["Te", "4c", 0.3891, 0.25, 0.3803]], "relaxed_in": "r²SCAN+rVV10", "before_relaxation": {"source": "a calculated one from the Open Quantum Materials Database", "space_group": "Pnma", "cell": {"a": 13.957, "b": 4.14, "c": 11.197}, "sites": [["Ca", "4c", 0.2162, 0.25, 0.0518], ["Cu", "4c", 0.493, 0.25, 0.5817], ["Sc", "4c", 0.0098, 0.25, 0.327], ["Te", "4c", 0.11, 0.25, 0.5605], ["Te", "4c", 0.3564, 0.25, 0.7496], ["Te", "4c", 0.3881, 0.25, 0.3801]]}}, "values": {"formation_energy_eV_per_atom": -1.254, "energy_above_hull_meV_per_atom": 5, "cohesive_energy_eV_per_atom": 4.27, "band_gap_eV": 0.5, "gap_is_direct": true, "least_direct_gap_eV": 0.5, "density_g_per_cm3": 5.51, "volume_Å3_per_atom": 26.71, "magnetic_order": "none", "formation_energy_with_spin_orbit_eV_per_atom": -1.245, "band_gap_with_spin_orbit_eV": 0.38, "least_direct_gap_with_spin_orbit_eV": 0.38, "dimensions_of_bonding": 3, "is_polar": false, "nearest_neighbours_Å": {"Cu–Te": 2.65, "Sc–Te": 2.87, "Ca–Te": 3.16}, "neighbours": {"Ca": "7 Te (6 at 3.16 to 3.19 and 1 at 3.94 Å) and 3 Cu (1 at 3.39 and 2 at 3.56 Å) [1 more Te at 4.40 Å]", "Cu": "4 Te (1 at 2.65, 1 at 2.66 and 2 at 2.67 Å), 2 Cu at 2.72 Å and 1 Ca at 3.39 Å [CuTe₄ tetrahedron, angles 102 to 118°]", "Sc": "6 Te at 2.87 to 2.95 Å [ScTe₆ octahedron, angles 84 to 96°]", "Te1": "3 Sc (2 at 2.93 and 1 at 2.95 Å) and 2 Ca at 3.18 Å", "Te2": "1 Cu at 2.66 Å, 2 Sc at 2.90 Å and 3 Ca (2 at 3.19 and 1 at 3.94 Å)", "Te3": "3 Cu (1 at 2.65 and 2 at 2.67 Å), 1 Sc at 2.87 Å and 2 Ca at 3.16 Å"}, "shortest_distances_of_other_pairs_Å": {"Cu–Sc": 3.48}, "lowest_mixture_of_other_formulas": [{"formula": "Sc2Te3", "space_group": "Fddd", "share_of_atoms": 0.417, "formation_energy_eV_per_atom": -1.442, "structure_is_from": "the Materials Project"}, {"formula": "CaTe", "space_group": "Fm-3m", "share_of_atoms": 0.333, "formation_energy_eV_per_atom": -1.927, "structure_is_from": "the Materials Project"}, {"formula": "Cu7Te4", "space_group": "P-3m1", "share_of_atoms": 0.229, "formation_energy_eV_per_atom": -0.071, "structure_is_from": "OQMD"}, {"formula": "Cu", "share_of_atoms": 0.021}], "energy_above_that_mixture_meV_per_atom": 5}, "notes_on_the_results": {"notes": ["With a gap as narrow as this crystal's, r²SCAN+rVV10 can put the wrong valley lowest, as it does in Ge.", "Through its 7 Te, Ca shares faces with 2 Ca, edges with 3 Cu and 4 Sc, and corners with 4 Ca, 3 Cu and 6 Sc. Through its 4 Te, Cu shares edges with 3 Ca, 2 Cu and 2 Sc, and corners with 3 Ca, 2 Cu (Cu–Te–Cu 102°) and 1 Sc. Through its 6 Te, Sc shares edges with 4 Ca, 2 Cu and 4 Sc, and corners with 6 Ca and 1 Cu.", "No moments survive from a start with parallel spins.", "The band gap is direct, at Γ.", "Spin–orbit coupling changes the gap by at most a third, and on average narrows the direct gaps by under a third of the least one, so the bands are taken not to be inverted by it. Its band edges weren't searched for again with spin–orbit coupling, so its gap with that may be too wide."], "on_the_method": {"known_error": "On compounds with a large volume per atom in our tests, it missed measured formation enthalpies by 0.06 eV per atom and volumes by 1.7% on average. Its competing phases and elements may have used any of our builds. Put on one zero, their energies agreed within 0.13 meV per atom in nine of ten, but about one magnetic run in fifty ended in another state."}}, "run_times": {"relaxation_and_ground_state": ["The learned potential PET-MAD, first guess at the structure, which DFT may not use (24 atoms): 12 s on 4 vCPUs (AMD EPYC).", "r²SCAN+rVV10 single point, 3 runs (24 atoms): from 16 s (72 k-points) to 32 s (20 k-points, spin-polarised) on 16 vCPUs (AMD EPYC), summing to 76 s.", "r²SCAN+rVV10 single point (24 atoms, 20 k-points): 21 s on 4 vCPUs (AMD EPYC).", "r²SCAN+rVV10 relaxation (24 atoms, 32 k-points, 7 steps): 21 s on 16 vCPUs (AMD EPYC).", "r²SCAN+rVV10 single point with band energies, 2 runs (24 atoms, 40 k-points): 16 s (bands at 4 k-points) and 40 s (bands at 74 k-points) on 16 vCPUs (AMD EPYC).", "r²SCAN+rVV10+SOC single point with band energies (24 atoms, 20 k-points, bands at 10 k-points): 35 s on 16 vCPUs (AMD EPYC).", "Together these used 52 vCPU-minutes."]}}